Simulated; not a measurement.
{"formula": "BaCo2(P2O7)2", "space_group": "P-1", "property": "orbital make-up of the electronic states", "method": {"name": "r²SCAN+U (U = 2.3 eV on Co), with Löwdin's projections of the states", "program": "our DFT code", "known_error": "In our tests on eleven compounds of Cr to Ni, VASP's U, which acts on other orbitals than our DFT code's, gave the d states 1 to 9 points more of the valence edge, in one made the lowest empty state another band's, and moved the d states' centre up by up to 0.4 eV and the anion's p down by up to 0.6 in the five where those were compared, while another choice of orbitals often changes a share by 10 to 60% of itself."}, "notes": ["Our DFT code projects the states on free atoms' orbitals, made orthogonal by Löwdin's method, and our own script averages over energy, so counts and shares are approximate.", "A shell's centre is the mean energy of the middle 80% of its filled states, over all its element's atoms, and its marks are the means around their 10% and 90% points. Its count includes its share of the bonds, so a formally empty shell has one too.", "What a shell has below the lowest energy that is counted, as in the 2s bands of N, O and F, is left out, so its count can be short.", "Energies are from the valence-band top, and states are counted down to −12 eV, or −17 for Ba 5p. A shell may have gaps between its marks, so its centre is a mean and needn't be a level. Weight in a distant band can pull a mark far out, and the centre too.", "The U lowers the filled states of the shell that it acts on and raises the empty ones, so these figures depend on its size.", "The shares of the highest filled and the lowest empty state are means over any states that are degenerate with them. Those within 0.3 eV can differ, since a flatter band nearby can outweigh that state.", "The rest of the states lies in shells that aren't named, such as most elements' outer s, or in no orbital, as between the atoms. Most metals' empty p shells aren't projected on, so their neighbours' counts and shares take in part of that weight.", "The empty d shell of Ba is projected on for the shares, and not for the counts.", "The d shell of Ba is wide enough to take in part of the neighbours' states, so its weight in the filled states can be too high.", "These states are calculated without spin–orbit coupling, which would split Ba 5p.", "The remaining notes are on the crystal's structure and ground state.", "In our tests on oxides, the gap in r²SCAN with a U missed measured ones by 0.5 eV on average, and was about as often too wide as too narrow.", "r²SCAN+U can choose the wrong magnetic order, or give one to a crystal that really has none."], "caution": "The crystal's structure or ground state is in some doubt; see the notes after the results.", "structure": {"cell": {"a": 6.124, "b": 6.25, "c": 7.849, "alpha": 96.1, "beta": 102.14, "gamma": 105.28}, "sites": [["Ba", "1a", 0, 0, 0], ["Co", "2i", 0.379, 0.6907, 0.2278], ["P", "2i", 0.1824, 0.4655, 0.8083], ["P", "2i", 0.4841, 0.2468, 0.3349], ["O", "2i", 0.0659, 0.6843, 0.2652], ["O", "2i", 0.2141, 0.6436, 0.9671], ["O", "2i", 0.2565, 0.5991, 0.6564], ["O", "2i", 0.3113, 0.3624, 0.2421], ["O", "2i", 0.3369, 0.3107, 0.8478], ["O", "2i", 0.4361, 0.0222, 0.2176], ["O", "2i", 0.475, 0.232, 0.5234]], "relaxed_in": "r²SCAN+U (U = 2.3 eV on Co)", "starting_structure": "a guess, made by putting other elements into another crystal's structure, and relaxing or resizing it with learned potentials"}, "values": {"filled_shells": {"Ba 5p": {"electrons_per_atom": 6.0, "centre_eV": -10.3, "lower_mark_eV": -10.4, "upper_mark_eV": -9.1}, "Co 3d": {"electrons_per_atom": 6.7, "centre_eV": -4.7, "lower_mark_eV": -7.3, "upper_mark_eV": -1.1}, "P 3p": {"electrons_per_atom": 1.1, "centre_eV": -5.26, "lower_mark_eV": -8.7, "upper_mark_eV": -2.1}, "O 2p": {"electrons_per_atom": 5.1, "centre_eV": -2.86, "lower_mark_eV": -6.9, "upper_mark_eV": -0.5}}, "shares_within_0.3_eV_of_the_valence_band_top_percent": {"O 2p": 90, "Co 3d": 7, "the rest": 2}, "shares_within_0.3_eV_of_the_conduction_band_bottom_percent": {"Co 3d": 80, "O 2p": 17, "P 3p": 1, "the rest": 2}, "shares_of_the_highest_filled_state_percent": {"O 2p": 95, "Co 3d": 4, "the rest": 1}, "shares_of_the_lowest_empty_state_percent": {"Co 3d": 79, "O 2p": 18, "P 3p": 1, "the rest": 2}}, "ground_state": {"method": "r²SCAN+U", "program": "our DFT code", "energy_above_hull_meV_per_atom": 13, "magnetic_order": "antiferromagnetic", "kind_of_order_is_decided_in_this_method": false}, "notes_on_the_results": {"notes": ["The highest energy at which Ba 5p holds most of the states is −10.22 eV, and the next band begins 0.30 eV above that.", "The remaining notes are on the crystal's structure and ground state.", "The electrons with a U may settle in several states, and this is the lowest that a search found in this cell."]}, "run_times": {"this_property": ["Our DFT code, r²SCAN+U single point with density of states, 2 runs (42 atoms, 48 k-points, 384-point k-mesh for the density of states, spin-polarised): 7.6 to 8.1 min each on 16 vCPUs (AMD EPYC).", "Of these, the runs added for the analysis of the shells (methods run: r²SCAN+U) used 2.2 vCPU-hours.", "Of these, the runs added for the analysis of the band edges (methods run: r²SCAN+U) used 2.0 vCPU-hours.", "A calculation may also rest on runs that weren't added for it."]}}